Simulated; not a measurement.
{"formula": "BaCu2Ga", "space_group": "Pmmn", "property": "electric field gradients and quadrupole couplings", "method": {"name": "r²SCAN", "program": "dft", "known_error": "In our tests on 74 crystals, 83 quadrupole couplings of various elements lay typically 10% from the measured ones, and within 25% four times in five, though small ones can be far off."}, "notes": ["The gradients are for atoms at rest. Vzz is the tensor's principal value of largest size. A coupling is the size of eQVzz/h, for the isotope's tabulated quadrupole moment Q (Stone, IAEA, INDC(NDS)-0833, 2021)."], "caution": "Some of these results are doubtful; see the notes after them.", "structure": {"origin_choice": 2, "cell": {"a": 4.311, "b": 6.817, "c": 6.096}, "sites": [["Ba", "2a", 0.25, 0.25, 0.1056], ["Cu", "4e", 0.25, 0.0645, 0.5812], ["Ga", "2b", 0.25, 0.75, 0.3724]], "relaxed_in": "r²SCAN", "starting_structure": "a calculated one from the Alexandria database"}, "values": {"sites": {"Ba": {"Vzz_1e21_V_per_m2": -13.6, "asymmetry": 0.25, "isotope": "137Ba", "quadrupole_coupling_size_MHz": 77.7, "highest_NQR_line_MHz": 39.3}, "Cu": {"Vzz_1e21_V_per_m2": 6.28, "asymmetry": 0.18, "Vzz_axis": "at 78° to its shortest bond (to Ga)", "isotope": "63Cu", "quadrupole_coupling_size_MHz": 33.4, "highest_NQR_line_MHz": 16.8}, "Ga": {"Vzz_1e21_V_per_m2": 3.45, "asymmetry": 0.78, "isotope": "69Ga", "quadrupole_coupling_size_MHz": 14.2, "highest_NQR_line_MHz": 7.81}}}, "ground_state": {"method": "r²SCAN", "program": "dft", "energy_above_hull_meV_per_atom": 19, "magnetic_order": "none"}, "notes_on_the_results": {"notes": ["By Löwdin's projections, Cu's d orbitals hold 9.74 electrons, and dxy + dx²−y² − (dxz + dyz)/2 − dz² is −0.05, with z along the axis of Vzz. These counts move charge from anions to cations, so they compare only between sites with like neighbours, and to about 0.03 electron. A positive imbalance makes Vzz more positive, but uneven p orbitals, which aren't counted, often outweigh it.", "At Ba and Ga, a coarser mesh of k-points may change the gradient by up to a quarter, or by 0.04 × 10²¹ V/m² where it is small.", "The remaining notes are on the crystal's structure and ground state.", "Another structure of this formula, one from the Materials Project in space group R-3m, lies 14 meV per atom below the crystal."]}, "run_times": {"this_property": ["r²SCAN single point with electric field gradients, 2 runs (8 atoms): 11 s (1,056 k-points) and 16 s (2,268 k-points) on 16 vCPUs (AMD EPYC).", "r²SCAN single point (8 atoms, 480 k-points): 32 s on 4 vCPUs (AMD EPYC).", "Together these used 9.3 vCPU-minutes."]}}